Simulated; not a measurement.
{"formula": "Sb8Se3S9", "space_group": "P-1", "property": "point defect", "of": {"defect": "S on Sb's site", "site": ["Sb", "2i", 0.3606, 0.168, 0.473]}, "method": {"name": "r²SCAN+rVV10 supercell at one k-point, searched from several starting structures in PBEsol, corrected for its size, and set against HSE06's band edges", "program": "VASP 6.6.1, with our DFT code for the band edges and the permittivity, and pydefect 0.10.1 for the correction", "known_error": "This sort of defect wasn't checked systematically, but donors' levels deeper than 0.1 eV were 0.4 eV from measured ones on average, and anion vacancies' 0.6 eV; formation energies were 0.5 eV off for Schottky and Frenkel pairs, nearly all in halides, and a like calculation of neutral oxygen vacancies was 0.8 eV off."}, "notes": ["Only the nearest neighbours are listed, so longer bonds may be left out.", "The remaining notes are on the crystal's structure and ground state.", "The gap in r²SCAN+rVV10 is typically 20 to 30% too narrow, by our tests."], "structure": {"cell": {"a": 7.746, "b": 11.295, "c": 12.222, "alpha": 90.31, "beta": 108.35, "gamma": 90}, "sites": [["Sb", "2i", 0.0511, 0.4671, 0.3536], ["Sb", "2i", 0.113, 0.3342, 0.9701], ["Sb", "2i", 0.1396, 0.8228, 0.5312], ["Sb", "2i", 0.2049, 0.96, 0.1508], ["Sb", "2i", 0.3083, 0.0334, 0.8532], ["Sb", "2i", 0.3606, 0.168, 0.473], ["Sb", "2i", 0.3928, 0.6721, 0.0293], ["Sb", "2i", 0.4448, 0.5336, 0.6462], ["Se", "2i", 0.0186, 0.1958, 0.7832], ["Se", "2i", 0.0961, 0.8691, 0.944], ["Se", "2i", 0.2711, 0.3048, 0.2863], ["S", "2i", 0.0633, 0.0613, 0.3783], ["S", "2i", 0.1461, 0.3757, 0.5458], ["S", "2i", 0.187, 0.5591, 0.1204], ["S", "2i", 0.2284, 0.6893, 0.7044], ["S", "2i", 0.3143, 0.4431, 0.8739], ["S", "2i", 0.3492, 0.6203, 0.4515], ["S", "2i", 0.3983, 0.1231, 0.0468], ["S", "2i", 0.4345, 0.9414, 0.6212], ["S", "2i", 0.4776, 0.8063, 0.2051]], "relaxed_in": "r²SCAN+rVV10", "starting_structure": "an ordered model of a disordered alloy, made by putting other elements into a structure from the Materials Project or the Crystallography Open Database and relaxing it with the learned potential PET-OMat"}, "values": {"host_band_gap_eV": 1.68, "stable_charges": [1, -1], "transition_levels": [{"charges": "+1/-1", "above_valence_band_eV": 0.56, "below_conduction_band_eV": 1.12}], "formation_energy_with_fermi_level_at_valence_band_top_eV": {"+1": 0.45, "-1": 1.56}, "formation_energy_with_fermi_level_in_mid_gap_eV": 0.72, "growth_for_these_energies": {"favours_the_defect": "most", "chemical_potentials_from_elements_at_0_K_eV": {"S": -0.06, "Sb": -0.71}, "in_equilibrium_with": ["solid Sb₂S₃ from the Materials Project", "solid SbSe₂ (structure by analogy)"]}, "opposite_growth": {"chemical_potentials_from_elements_at_0_K_eV": {"S": -0.53, "Sb": 0.0}, "in_equilibrium_with": ["elemental Sb", "solid Sb₂Se₃ from the Materials Project"], "adds_to_formation_energy_eV": 1.18}}, "ground_state": {"method": "r²SCAN+rVV10", "program": "our DFT code", "energy_above_hull_meV_per_atom": 4, "magnetic_order": "none"}, "notes_on_the_results": {"notes": ["Charges from +1 to −1 were calculated, in a supercell of 80 atoms whose images lie 12.2 Å apart. There, at one mean-value k-point, away from Γ, VASP relaxed eleven defect structures with PBEsol, and then, with r²SCAN+rVV10, the best at each charge that the defect held. A relaxation stops, often at its first step in the second functional, once it is predicted to gain under 4 meV more in the first or 8 meV in the second, and that gain is counted. One that runs out of steps may have up to 50 meV left. The size correction (after Kumagai and Oba) uses a static permittivity of 12 to 106 by axis. Of three sites it is on the one that is lowest at a charge of +1, by 0.06 and 0.14 eV in PBEsol. Its other charges were started only there, and on another site its levels may differ. Of the eight sites that Sb has, only three were calculated.", "Aligned by the mean electrostatic potential, HSE06's valence-band top lies 0.23 eV below r²SCAN+rVV10's, and its conduction-band bottom 0.16 eV above r²SCAN+rVV10's, whose gap is 1.29 eV with the supercell's settings. These values leave out spin–orbit coupling, which narrows the ground state's gap by 0.04 eV. Unless it is said below, a deep level stays put while those edges move, so its depth changes by that edge's shift.", "The level (+1/−1) takes more than one electron at once (negative U), and there the charge 0 lies 0.14 eV higher with its hole self-trapped (and its self-interaction taken out).", "At a charge of +1, it has 2 S at 2.04 Å and 1 Se at 2.33 Å, where Sb had 2 S at 2.54 Å and 1 Se at 2.67 Å, and lies 0.7 Å off the site. At a charge of −1, it has 1 S at 2.03 Å and 1 Se at 2.24 Å, where Sb had 2 S at 2.54 Å and 1 Se at 2.67 Å (of which 1 S is now 3.32 Å away), and lies 0.8 Å off the site.", "These energies put the crystal 4 meV per atom above its competing phases of other formulas, which is within the functional's error, so it is taken as level with them, which narrows the chemical potentials' range or fixes them.", "The following capture's numbers are only for information, and aren't settled, since one of its two states is never stable. At a charge of 0 the defect can capture an electron from the conduction-band bottom, which frees 1.26 eV. The atoms then move, by 4.3 amu^½ Å in mass-weighted distance, and give 0.37 eV to phonons, so the emission peaks at 0.89 eV. Of that relaxation, 0.11 eV is the correction for the cell's size, mostly for the ions' polarisation beyond it. The motion and its forces are only those within the cell. By the forces that set off that motion, the phonons' mean energy is 21 meV, and so the Huang–Rhys factor is 17. That makes the band 0.21 eV wide at half its height in the cold, and 0.33 eV at 300 K. The two states' parabolas cross 0.54 eV up, which is the classical barrier to capture without light. Any error in HSE06's gap passes into these energies. This capture is at the level (0/−1), 0.42 eV above the valence-band top and 1.26 eV below the conduction-band bottom. That isn't among the levels above, since the state at a charge of 0 misses being stable by 0.14 eV where it comes nearest. In that state the hole traps itself. 35% of its orbital is on one S, with 15% in all on two more S and 8% on one Se nearby. The first S's bond to S, of 2.03 Å, shortens by 0.02 Å. Another bond of 2.55 Å, between one S and one Sb, lengthens by 0.20 Å.", "With the Fermi level at the valence-band top, the formation energy is 1.14 eV at a charge of 0. By these runs that charge is never stable.", "With the Fermi level less than 0.12 eV below the conduction-band bottom its energy is below zero, so it would form until it had pushed the Fermi level back."]}, "run_times": {"this_property": ["Our DFT code, r²SCAN single point, 2 runs (40 atoms): 12 s (12 k-points) and 31 s (45 k-points) on 16 vCPUs (AMD EPYC).", "Our DFT code, r²SCAN single point with band energies, 6 runs (40 atoms): from 18 s (12 k-points, bands at 15 k-points) to 62 s (12 k-points, bands at 69 k-points) on 16 vCPUs (AMD EPYC), summing to 3.8 min.", "Our DFT code, HSE06 single point with band energies (40 atoms, 6 k-points, bands at 5 k-points): 7.8 min on 32 vCPUs (AMD EPYC).", "Our DFT code, r²SCAN DFPT Γ-point phonons, permittivity and Born charges with their ground state (40 atoms, 24 k-points, further k-points of its own for the field's response): 13 min on 16 vCPUs (AMD EPYC).", "Our DFT code, r²SCAN DFPT Γ-point phonons with their ground state (40 atoms, 90 k-points): 33 min on 16 vCPUs (AMD EPYC).", "pydefect, finite-size charge corrections, 17 runs: 2 to 4 s each on 4 vCPUs (AMD EPYC), summing to 53 s.", "Its runs, timed or not, include those on the perfect crystal, and any on an element, but not those behind its hull of competing phases."]}}